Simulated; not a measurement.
{"formula": "MgP", "space_group": "P4_2/mnm", "property": "phonon spectrum", "method": {"name": "harmonic phonons by finite displacements in r²SCAN", "program": "The DFT code for the forces and phonopy 4.13 for the interpolation, with our own scripts for the force constants and sums", "known_error": "In our tests of r²SCAN on insulators without moments, the highest optical frequency at Γ, without any longitudinal shift, was typically 1.3% from the measured one (91 crystals) and the entropy at 298 K 1.2% (62), with nine in ten within about 6 and 4%, but one soft polar mode was 30% too low."}, "notes": ["The force constants are from frozen waves at 10 distinct wavevectors, on a superlattice that is at least 19 Å across.", "The LO–TO splitting is from Born charges and ε∞ found by perturbation theory with r²SCAN.", "The sums over the modes are given whether or not the crystal survives to each temperature, and leave out anharmonicity and thermal expansion.", "An instability between the calculated wavevectors could be missed, as could a weak one to a uniform strain.", "The Debye temperature is that of a Debye spectrum with the same mean frequency, and can lie far from the usual one, which rests on the sound waves.", "The dispersion's lines are in the reciprocal axes of the conventional cell, and run from Γ up to the wave that doubles the primitive cell. A point with * is interpolated, which is least sure for the lowest branches, and can make a real mode imaginary. At ζ = 0 the longitudinal modes have their shift for that direction."], "structure": {"cell": {"a": 5.305, "c": 6.412}, "sites": [["Mg", "4d", 0, 0.5, 0.25], ["P", "4f", 0.1488, 0.1488, 0]], "relaxed_in": "r²SCAN", "starting_structure": "a calculated one from the Alexandria database"}, "values": {"has_imaginary_modes": false, "highest_frequency_cm-1": 447, "optical_frequencies_at_gamma_cm-1": [137, 137, 153, 153, 183, 213, 213, 230, 255, 283, 283, 301, 316, 316, 316, 324, 324, 364, 378, 437, 447], "frequencies_at_zone_boundary_cm-1": {"Z": [85, 85, 119, 119, 141, 141, 172, 172, 204, 204, 226, 226, 281, 281, 313, 313, 324, 324, 344, 344, 376, 376, 441, 441], "R": [85, 85, 125, 125, 140, 140, 180, 180, 208, 208, 254, 254, 272, 272, 312, 312, 325, 325, 337, 337, 356, 356, 442, 442], "X": [101, 101, 109, 109, 160, 160, 179, 179, 199, 199, 225, 225, 289, 289, 298, 298, 317, 317, 349, 349, 368, 368, 443, 443], "A": [103, 103, 137, 137, 144, 144, 146, 146, 212, 212, 282, 282, 287, 287, 291, 291, 305, 305, 344, 344, 352, 352, 444, 444], "M": [109, 109, 127, 127, 139, 139, 151, 151, 209, 209, 243, 243, 300, 300, 305, 305, 311, 311, 344, 344, 365, 365, 446, 446]}, "dispersion_cm-1": {"(ζ, 0, 0)": {"ζ = 0": [0, 0, 0, 137, 137, 153, 156, 183, 213, 213, 230, 255, 283, 286, 301, 315, 316, 316, 324, 364, 376, 378, 437, 447], "ζ = 1/8*": [29, 31, 50, 136, 138, 152, 155, 185, 206, 214, 230, 259, 275, 286, 308, 314, 316, 316, 325, 361, 374, 378, 437, 447], "ζ = 1/4*": [56, 62, 95, 131, 142, 147, 161, 187, 191, 216, 230, 257, 269, 287, 308, 315, 316, 317, 325, 357, 369, 377, 439, 446], "ζ = 3/8*": [81, 89, 113, 122, 149, 162, 171, 175, 186, 220, 229, 232, 279, 291, 299, 309, 316, 317, 336, 360, 360, 374, 441, 444], "ζ = 1/2": [101, 101, 109, 109, 160, 160, 179, 179, 199, 199, 225, 225, 289, 289, 298, 298, 317, 317, 349, 349, 368, 368, 443, 443]}, "(ζ, ζ, 0)": {"ζ = 0": [0, 0, 0, 137, 137, 153, 156, 183, 213, 213, 230, 255, 283, 286, 301, 315, 316, 316, 324, 364, 376, 378, 437, 447], "ζ = 1/8*": [29, 44, 75, 137, 137, 144, 163, 183, 202, 212, 231, 263, 270, 286, 312, 313, 314, 317, 327, 353, 375, 378, 438, 447], "ζ = 1/4": [60, 84, 125, 129, 135, 138, 180, 184, 185, 210, 227, 251, 279, 289, 305, 311, 319, 327, 332, 334, 373, 375, 441, 446], "ζ = 3/8*": [90, 112, 113, 130, 142, 145, 160, 164, 209, 216, 223, 244, 293, 299, 300, 310, 314, 316, 338, 340, 368, 369, 444, 446], "ζ = 1/2": [109, 109, 127, 127, 139, 139, 151, 151, 209, 209, 243, 243, 300, 300, 305, 305, 311, 311, 344, 344, 365, 365, 446, 446]}, "(0, 0, ζ)": {"ζ = 0": [0, 0, 0, 137, 137, 153, 153, 183, 213, 213, 230, 255, 283, 283, 301, 316, 316, 324, 324, 364, 378, 380, 437, 447], "ζ = 1/8*": [29, 29, 49, 138, 138, 150, 150, 185, 215, 215, 228, 249, 283, 283, 305, 315, 315, 326, 326, 365, 375, 379, 437, 447], "ζ = 1/4*": [55, 55, 94, 138, 138, 141, 141, 190, 219, 219, 221, 231, 282, 282, 313, 313, 315, 326, 326, 368, 369, 378, 438, 445], "ζ = 3/8*": [75, 75, 126, 126, 135, 140, 140, 196, 204, 213, 224, 224, 281, 281, 313, 313, 325, 325, 329, 357, 373, 377, 439, 443], "ζ = 1/2": [85, 85, 119, 119, 141, 141, 172, 172, 204, 204, 226, 226, 281, 281, 313, 313, 324, 324, 344, 344, 376, 376, 441, 441]}}, "density_of_states": {"bin_width_cm-1": 25, "percent_of_modes": [0, 0, 1, 6, 6, 11, 5, 5, 9, 4, 4, 7, 14, 9, 9, 0, 0, 8]}, "mean_frequency_cm-1": 252, "mean_frequency_by_element_cm-1": {"Mg": 242, "P": 263}, "debye_temperature_of_the_mean_frequency_K": 484, "widest_gap_cm-1": 57, "branch_groups": [{"branches": 22, "range_cm-1": [0, 380], "kinetic_energy_percent": {"Mg": 54, "P": 46}}, {"branches": 2, "range_cm-1": [437, 447], "kinetic_energy_percent": {"P": 95}}], "zero_point_energy_meV_per_atom": 46.9, "vibrational_free_energy_meV_per_atom": {"50 K": 47, "100 K": 45, "200 K": 33, "298 K": 12, "600 K": -92, "1000 K": -288}, "vibrational_entropy_J_per_K_mol_atoms": {"50 K": 1.4, "100 K": 6.0, "200 K": 16.3, "298 K": 24.4, "600 K": 40.6, "1000 K": 53.1}, "isochoric_heat_capacity_J_per_K_mol_atoms": {"50 K": 3.5, "100 K": 10.5, "200 K": 18.8, "298 K": 21.8, "600 K": 24.1, "1000 K": 24.6}, "isochoric_specific_heat_at_298_K_J_per_g_K": 0.787, "mean_on_site_force_constant_N_per_m": {"Mg": 95, "P": 152}, "rms_displacement_along_one_axis_at_298_K_Å": {"Mg": 0.103, "P": 0.097}, "rms_displacement_along_one_axis_at_0_K_Å": {"Mg": 0.059, "P": 0.053}, "rms_displacement_by_axis_at_298_K_Å": {"Mg": {"c": 0.091, "perpendicular to c": 0.109}, "P": {"c": 0.097, "perpendicular to c": 0.097}}}, "ground_state": {"method": "r²SCAN", "program": "dft", "energy_above_hull_meV_per_atom": 76, "magnetic_order": "none"}, "notes_on_the_results": {"notes": ["The optical frequencies at Γ are without the shift of the longitudinal modes, which takes none above the highest.", "The zone's boundary is listed only where a wave doubles the cell. The softest mode there has 59% of its kinetic energy on Mg and 41% on P, and moves the atoms mostly perpendicular to c. Mg moves furthest.", "The remaining notes are on the crystal's structure and ground state.", "At its size, the gap in r²SCAN is typically 20 to 40% too narrow, by our tests, and can be under half the real one."]}, "run_times": {"this_property": ["r²SCAN single point, 5 runs (8 atoms, 128 k-points): 7 to 14 s each on 4 vCPUs (AMD EPYC), summing to 59 s.", "r²SCAN single point, 34 runs: from 7 s (16 atoms, 64 k-points) to 49 s (32 atoms, 32 k-points) on 16 vCPUs, summing to 8.6 min.", "r²SCAN DFPT permittivity and Born charges with their ground state (8 atoms, 5×5×5 k-mesh, further k-points of its own for the field's response): 31 s on 16 vCPUs (AMD EPYC).", "phonopy, phonon spectrum and thermal properties from given force constants (8 atoms): 2 s on 4 vCPUs (AMD EPYC).", "phonopy, phonon density of states from given force constants (8 atoms): 1 s on 4 vCPUs (AMD EPYC).", "phonopy, phonon dispersion from given force constants (8 atoms): 2 s on 4 vCPUs (AMD EPYC).", "Together these used 2.5 vCPU-hours."]}}